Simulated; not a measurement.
{"series": "on α-cristobalite SiO₂(101) with 4.9 single silanols per nm²: first a precursor of Si binds at O–H and loses NMe₂ as HNMe₂; and in this step O₃ enters the grafted atom's bond to H", "what_changes": "the rest of the precursor", "about": "These values are gathered from the members' own records, and the series may have further members that aren't given here. A pair of members is compared in the methods that have both. The methods disagree on it if two put it in opposite orders, each by more than any stated margin, and it's otherwise too close to tell if one is within that margin. Signs are counted likewise. A percentage is null where the mean size is within the margin. Agreement between methods doesn't show that they're right.", "quantities": [{"quantity": "the adsorption energy, in eV", "methods_and_checks": [{"for": ["SiH(NMe₂)₃"], "about": "Plane-wave PAW DFT on slabs in the DFT code, with no zero-point terms. A learned potential proposed the structures, r²SCAN+rVV10 converged them, and any other method is a single point on those. This sort of step hasn't been checked against measurements. Where 17 of our saddles' energies from the gas were set against experiments, mostly for small molecules on silicon and metals, r²SCAN+rVV10 was off by 0.38 eV on average (70% of their mean size), and too low in 16. On the same structures the error was 0.30 eV (55%) in rev-vdW-DF2, 0.28 eV (51%) in RPBE. RPBE has no dispersion term, so can put a state that dispersion binds, as it does a large adsorbed molecule, far too high. The methods' agreement is therefore also counted without it. A value “on a cluster” is a hybrid's on the slab, corrected to the named method on a cluster that is cut from it, and so isn't independent of that hybrid's."}, {"for": ["SiH₂(NMe₂)₂"], "about": "Plane-wave PAW DFT on slabs in the DFT code, with no zero-point terms. A learned potential proposed the structures, r²SCAN+rVV10 converged them, and any other method is a single point on those. This sort of step hasn't been checked against measurements. Where 17 of our saddles' energies from the gas were set against experiments, mostly for small molecules on silicon and metals, r²SCAN+rVV10 was off by 0.38 eV on average (70% of their mean size), and too low in 16. On the same structures the error was 0.30 eV (55%) in rev-vdW-DF2, 0.28 eV (51%) in RPBE. RPBE has no dispersion term, so can put a state that dispersion binds, as it does a large adsorbed molecule, far too high. The methods' agreement is therefore also counted without it."}], "members": [{"member": "SiH(NMe₂)₃", "note": "Its own record lists a doubt.", "r²SCAN+rVV10": -0.65, "HSE06-D3(BJ)": -0.26, "rev-vdW-DF2": -0.61, "RPBE": -0.05, "ωB97M-V": -0.15}, {"member": "SiH₂(NMe₂)₂", "note": "Its own record lists a doubt.", "r²SCAN+rVV10": -0.57, "HSE06-D3(BJ)": -0.17, "rev-vdW-DF2": -0.55, "RPBE": -0.08, "ωB97M-V": -0.04}], "agreement": {"margin": 0.03, "all methods but RPBE": {"on_each_member's_sign": {"agree": 2, "disagree": 0}, "on_each_pair's_order": {"agree": 1, "disagree": 0}}, "all methods": {"on_each_member's_sign": {"agree": 2, "disagree": 0}, "on_each_pair's_order": {"agree": 0, "disagree": 0, "too_close_to_tell": 1}}, "HSE06-D3(BJ) against r²SCAN+rVV10": {"on_each_member's_sign": {"agree": 2, "disagree": 0}, "on_each_pair's_order": {"agree": 1, "disagree": 0}, "mean_difference": 0.395, "mean_absolute_difference_as_percent_of_the_mean_size": 64.8, "mean_absolute_difference_in_changes_between_members_as_percent_of_their_mean_size": 12.5}, "rev-vdW-DF2 against r²SCAN+rVV10": {"on_each_member's_sign": {"agree": 2, "disagree": 0}, "on_each_pair's_order": {"agree": 1, "disagree": 0}, "mean_difference": 0.03, "mean_absolute_difference_as_percent_of_the_mean_size": 4.9, "mean_absolute_difference_in_changes_between_members_as_percent_of_their_mean_size": 25.0}, "ωB97M-V against r²SCAN+rVV10": {"on_each_member's_sign": {"agree": 2, "disagree": 0}, "on_each_pair's_order": {"agree": 1, "disagree": 0}, "mean_difference": 0.515, "mean_absolute_difference_as_percent_of_the_mean_size": 84.4, "mean_absolute_difference_in_changes_between_members_as_percent_of_their_mean_size": 37.5}, "RPBE against r²SCAN+rVV10": {"on_each_member's_sign": {"agree": 2, "disagree": 0}, "on_each_pair's_order": {"agree": 0, "disagree": 0, "too_close_to_tell": 1}, "mean_difference": 0.545, "mean_absolute_difference_as_percent_of_the_mean_size": 89.3, "mean_absolute_difference_in_changes_between_members_as_percent_of_their_mean_size": 137.5}}}, {"quantity": "the reaction energy, in eV", "methods_and_checks": [{"for": ["SiH(NMe₂)₃"], "about": "Plane-wave PAW DFT on slabs in the DFT code, with no zero-point terms. A learned potential proposed the structures, r²SCAN+rVV10 converged them, and any other method is a single point on those. This sort of step hasn't been checked against measurements. Where 17 of our saddles' energies from the gas were set against experiments, mostly for small molecules on silicon and metals, r²SCAN+rVV10 was off by 0.38 eV on average (70% of their mean size), and too low in 16. On the same structures the error was 0.30 eV (55%) in rev-vdW-DF2, 0.28 eV (51%) in RPBE. RPBE has no dispersion term, so can put a state that dispersion binds, as it does a large adsorbed molecule, far too high. The methods' agreement is therefore also counted without it. A value “on a cluster” is a hybrid's on the slab, corrected to the named method on a cluster that is cut from it, and so isn't independent of that hybrid's."}, {"for": ["SiH₂(NMe₂)₂"], "about": "Plane-wave PAW DFT on slabs in the DFT code, with no zero-point terms. A learned potential proposed the structures, r²SCAN+rVV10 converged them, and any other method is a single point on those. This sort of step hasn't been checked against measurements. Where 17 of our saddles' energies from the gas were set against experiments, mostly for small molecules on silicon and metals, r²SCAN+rVV10 was off by 0.38 eV on average (70% of their mean size), and too low in 16. On the same structures the error was 0.30 eV (55%) in rev-vdW-DF2, 0.28 eV (51%) in RPBE. RPBE has no dispersion term, so can put a state that dispersion binds, as it does a large adsorbed molecule, far too high. The methods' agreement is therefore also counted without it."}], "members": [{"member": "SiH(NMe₂)₃", "note": "Its own record lists a doubt.", "r²SCAN+rVV10": -3.89, "HSE06-D3(BJ)": -3.83, "rev-vdW-DF2": -3.43, "RPBE": -2.77, "ωB97M-V": -4.13}, {"member": "SiH₂(NMe₂)₂", "note": "Its own record lists a doubt.", "r²SCAN+rVV10": -3.99, "HSE06-D3(BJ)": -3.91, "rev-vdW-DF2": -3.54, "RPBE": -2.8, "ωB97M-V": -4.22}], "agreement": {"margin": 0.03, "all methods but RPBE": {"on_each_member's_sign": {"agree": 2, "disagree": 0}, "on_each_pair's_order": {"agree": 1, "disagree": 0}}, "all methods": {"on_each_member's_sign": {"agree": 2, "disagree": 0}, "on_each_pair's_order": {"agree": 0, "disagree": 0, "too_close_to_tell": 1}}, "HSE06-D3(BJ) against r²SCAN+rVV10": {"on_each_member's_sign": {"agree": 2, "disagree": 0}, "on_each_pair's_order": {"agree": 1, "disagree": 0}, "mean_difference": 0.07, "mean_absolute_difference_as_percent_of_the_mean_size": 1.8, "mean_absolute_difference_in_changes_between_members_as_percent_of_their_mean_size": 20.0}, "rev-vdW-DF2 against r²SCAN+rVV10": {"on_each_member's_sign": {"agree": 2, "disagree": 0}, "on_each_pair's_order": {"agree": 1, "disagree": 0}, "mean_difference": 0.455, "mean_absolute_difference_as_percent_of_the_mean_size": 11.5, "mean_absolute_difference_in_changes_between_members_as_percent_of_their_mean_size": 10.0}, "ωB97M-V against r²SCAN+rVV10": {"on_each_member's_sign": {"agree": 2, "disagree": 0}, "on_each_pair's_order": {"agree": 1, "disagree": 0}, "mean_difference": -0.235, "mean_absolute_difference_as_percent_of_the_mean_size": 6.0, "mean_absolute_difference_in_changes_between_members_as_percent_of_their_mean_size": 10.0}, "RPBE against r²SCAN+rVV10": {"on_each_member's_sign": {"agree": 2, "disagree": 0}, "on_each_pair's_order": {"agree": 0, "disagree": 0, "too_close_to_tell": 1}, "mean_difference": 1.16, "mean_absolute_difference_as_percent_of_the_mean_size": 29.3, "mean_absolute_difference_in_changes_between_members_as_percent_of_their_mean_size": 70.0}}}]}